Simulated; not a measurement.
{"material": "amorphous N₄₉Si₄₆B₅ at 2.811 g/cm³", "nominal_atomic_percent": {"B": 5.0, "N": 49.0, "Si": 46.0}, "how_its_cells_were_made": "Learned potentials (NEPs) cooled 6 melts of about 100 atoms (starting temperature 4300 to 4900 K) at 9.5 to 42 K/ps, at the stated density. Of several coolings of each, the amorphous one of lowest energy was annealed by the learned potential PET-MAD. The amorphous ones were 3 from NEP89 and 3 from the NEP fitted to PBEsol. VASP, in r²SCAN+rVV10 without spin, then relaxed each glass's atoms at 0 K. Springs hindered gas molecules from forming while it was hot. The density is an input. So fast a quench leaves far more dangling bonds than a real film has, and the composition may really crystallise or unmix.", "cells": 6, "density": {"method": "It's an input.", "g_per_cm3": 2.81}, "pressure": {"method": "The static pressure at that density, in r²SCAN+rVV10 by our DFT code.", "known_error": "It was within 1.5 GPa of VASP's in 19 films. It depends on the quench, and isn't a prediction of a deposited film's stress.", "gpa": -2.8}, "thermal_conductivity": {"method": "Calculated by the harmonic theory of Allen and Feldman, in r²SCAN+rVV10 without spin, by our plane-wave PAW DFT code. That relaxed each cell's atoms again at its volume, to 0.003 eV/Å, and found its force constants by perturbation theory, at 500 eV and the k-point (¼, ¼, ¼). They were interpolated to 4×4×4 wavevectors, with the long-ranged forces of the Born charges. Those forces are left out in cells 1, 2 and 3, where the filled and empty levels at that k-point, which may be a defect's, lie within 0.5 eV, and the levels there are smeared by 0.05 eV. A mode's diffusivity sums its couplings to the others by the heat flux, and we gave that sum's delta function a Gaussian's standard deviation of 1.7 meV, which is four spacings of the lower half of the modes. The modes have Bose–Einstein statistics, and the structure is frozen at every temperature. Anharmonicity, the long free paths of sound waves, any electrons' heat and a film's interfaces are left out.", "known_error": "It failed its check, and can read far too low. For 17 films of silicon nitride, silicon and carbon at room temperature, it gave a median 0.7 of the measured value, and 0.4 to 1.0 for eight in ten. It told them apart no better than one constant does. Hydrogenated silicon came out at a third of the measured value, and a bulk diamond-like carbon at under a tenth. Three carbon films read 0.8 to 1.5 at room temperature, and 0.4 to 0.9 at 100 K.", "numerical_tests": "In tests on ten networks' cells, more k-points moved the value at 300 K by 1% or less, and the Born charges' forces by up to 3%. Twice the atoms raised silicon's by 11%. VASP's force constants, with our own sum, agreed within about 1% in one cell.", "cautions": ["Some of these results are doubtful; see the notes after them."], "at_300_k_w_per_m_k": 1.2, "its_standard_error_over_the_cells": 0.02, "by_cell_at_300_k_w_per_m_k": {"1": 1.09, "2": 1.23, "3": 1.19, "4": 1.26, "5": 1.19, "6": 1.22}, "thermal_diffusivity_at_300_k_mm2_per_s": 0.595, "by_temperature_w_per_m_k": {"100 K": 0.475, "150 K": 0.748, "200 K": 0.948, "250 K": 1.09, "300 K": 1.2, "400 K": 1.33, "500 K": 1.41, "600 K": 1.45}, "notes_on_the_results": {"cautions": ["In cell 4, halving or doubling the Gaussian changes the value at 300 K by 11%.", "In every cell, halving or doubling the Gaussian changes the value at 100 K by 14 to 25%."]}}, "minimum_thermal_conductivity": {"method": "Cahill and Pohl's formula, for comparison, with the speeds of sound from Voigt's averages of VASP's r²SCAN+rVV10 elastic constants. For those a learned potential proposed how the ions follow a strain.", "known_error": "For 17 films, the value at 300 K was a median 0.75 of the measured one, and 0.55 to 1.5 for eight in ten. It told them apart no better than one constant does.", "longitudinal_and_transverse_speeds_km_per_s": [9.63, 5.67], "at_300_k_w_per_m_k": 1.5, "at_high_temperature_w_per_m_k": 2.2}, "thermodynamics": {"method": "Our harmonic sums over the same r²SCAN+rVV10 modes of our DFT code, at constant volume.", "known_error": "They weren't checked against measurements. They leave out anharmonicity, expansion, the glass transition and the configurational entropy.", "heat_capacity_j_per_g_k": {"100 K": 0.175, "150 K": 0.335, "200 K": 0.482, "250 K": 0.609, "300 K": 0.715, "400 K": 0.87, "500 K": 0.969, "600 K": 1.03}, "vibrational_entropy_at_300_k_j_per_k_and_mole_of_atoms": 10.9, "zero_point_energy_mev_per_atom": 104.0}, "vibrations": {"method": "Our sums over the same harmonic r²SCAN+rVV10 modes and Allen–Feldman diffusivities of our DFT code, with the cells pooled. A participation ratio is 1 where all atoms share a mode's energy equally.", "known_error": "They weren't checked against measurements. In four cells of various glasses, VASP's wavenumbers agreed within about 5 cm⁻¹ (root mean square). So small a cell describes the lowest band poorly, and overstates a localised mode's participation ratio.", "columns": ["per cent of the modes", "their mean diffusivity in mm²/s", "per cent of the conductivity at 300 K", "their mean participation ratio at Γ", "per cent of the infrared intensity at Γ, by the Born charges of cells 4, 5 and 6"], "by_wavenumber_per_cm": {"0 to 100": [0.9, 3.106, 8.3, 0.12, 0.0], "100 to 200": [7.6, 1.052, 22.0, 0.4, 0.6], "200 to 300": [12.7, 0.748, 24.3, 0.49, 1.0], "300 to 400": [14.5, 0.624, 20.8, 0.48, 2.6], "400 to 500": [12.4, 0.469, 11.6, 0.46, 5.6], "500 to 600": [9.6, 0.376, 6.0, 0.4, 6.1], "600 to 700": [9.6, 0.258, 3.4, 0.33, 8.9], "700 to 800": [8.0, 0.127, 1.1, 0.19, 20.3], "800 to 900": [9.7, 0.158, 1.3, 0.21, 25.7], "900 to 1000": [8.2, 0.178, 0.9, 0.19, 16.3], "1000 to 1100": [4.2, 0.116, 0.2, 0.12, 5.2], "1100 to 1200": [1.7, 0.058, 0.0, 0.05, 3.9], "1200 to 1300": [0.4, 0.029, 0.0, 0.03, 2.4], "1300 to 1400": [0.4, 0.009, 0.0, 0.03, 0.8], "1400 to 1500": [0.1, 0.008, 0.0, 0.02, 0.4]}}, "dielectric_response": {"method": "Perturbation theory in r²SCAN+rVV10 by our DFT code, on a shifted 2×2×2 mesh, with the ions' part from the harmonic modes at Γ. One soft mode can dominate that part in a cell, so these are medians over cells 4, 5 and 6.", "known_error": "These weren't checked against measurements, and defect levels in a quenched cell's gap can inflate them. In 16 cells the electronic constant was a median 7% above that of a method in VASP, and the static one 11%.", "electronic_dielectric_constant": 5.78, "static_dielectric_constant": 10.5, "mean_born_charges_e": {"B": 1.76, "N": -2.68, "Si": 2.69}}, "run_times": ["r²SCAN+rVV10 relaxation, perturbation theory and Allen–Feldman sums in our DFT code, 3 runs (100 atoms): 473 to 589 s each on 16 vCPUs (AMD EPYC).", "r²SCAN+rVV10 relaxation, perturbation theory with a field and Allen–Feldman sums in our DFT code, 3 runs (100 atoms): 644 to 701 s each on 16 vCPUs (AMD EPYC)."]}